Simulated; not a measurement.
{"formula": "Sr3In2P4", "space_group": "Pnnm", "property": "lattice thermal conductivity", "of": {"temperature_K": 600}, "method": {"name": "the phonons' Boltzmann equation with three-phonon, four-phonon and isotope scattering, and wave-like tunnelling between branches, on forces from r²SCAN+rVV10", "program": "The DFT code, phono3py 4.13 and FourPhonon 1.3, with our own scripts for the force constants", "known_error": "In our test of r²SCAN near 300 K on 44 crystals that are bonded in three dimensions, it lay typically 13% above single crystals' measured values and 50% above polycrystals', and one in ten was off by a factor of 2."}, "notes": ["The crystal is taken as perfectly ordered, and any mixing of its elements on one kind of site, as in a solid solution, would usually lower the conductivity, and greatly if their masses differ widely.", "The conductivity is a mean over directions, for the perfect lattice as it is at 0 K, whether or not that survives to this temperature.", "The force constants were fitted to the forces in 78 randomly displaced supercells, with Born charges found by perturbation theory with r²SCAN.", "The strongest bonds set the cubic forces' share, which says little of a loosely held atom.", "The carriers' medians are weighted by the heat that each mode carries, and that of the free path needn't be the product of the other two. These medians follow whichever modes still carry the heat, so more scattering can raise them.", "The carriers' speed along a direction is only its part that way, and the figures that name no direction are of the mean.", "Branches are counted from the lowest at each wavevector.", "The phonons' mesh has 405 wavevectors, and a listed mode's share of the heat is that of all its equivalent wavevectors together. The modes nearest Γ also stand for the longer waves that the mesh misses, so their shares, and those of the lowest frequencies, depend on the mesh. The four-phonon rates are sampled at random, so the lifetime and share of a mode that is scattered mostly that way can be far off.", "Tunnelling between branches is in the conductivity, and is left out of the shares of the heat and of the medians.", "The grains' walls are taken to scatter every phonon. The values by axis within one grain have the bulk crystal's tunnelling.", "An element's sites are numbered in the order in which the structure lists them.", "Wavevectors q are in the reciprocal axes of the conventional cell."], "caution": "The crystal's structure or ground state is in some doubt; see the notes after the results.", "structure": {"cell": {"a": 6.849, "b": 16.289, "c": 4.297}, "sites": [["Sr", "2a", 0, 0, 0], ["Sr", "4g", 0.2883, 0.1985, 0], ["In", "4g", 0.1341, 0.4146, 0], ["P", "4g", 0.2388, 0.5676, 0], ["P", "4g", 0.2453, 0.8339, 0]], "relaxed_in": "r²SCAN+rVV10", "starting_structure": "a calculated one from the Materials Project"}, "values": {"conductivity_W_per_m_K": 1.5, "conductivity_by_axis_W_per_m_K": {"a": 1.0, "b": 1.1, "c": 2.2}, "isotopically_pure_conductivity_W_per_m_K": 1.5, "conductivity_in_100_nm_grains_W_per_m_K": 1.1, "conductivity_by_axis_within_one_100_nm_grain_W_per_m_K": {"a": 0.79, "b": 0.89, "c": 1.7}, "frequency_below_which_heat_is_carried_in_100_nm_grains_cm-1": {"50%": 51, "90%": 128}, "percent_of_heat_by_the_lowest_three_branches_in_100_nm_grains": 45, "lattice_thermal_diffusivity_mm2_per_s": 0.95, "isochoric_heat_capacity_MJ_per_m3_K": 1.53, "heat_carriers": {"median_free_path_nm": 19, "median_speed_km_per_s": 2.4, "median_lifetime_ps": 6.4, "percent_of_heat_capacity_that_carries_half_the_heat": 0.65}, "heat_carriers_along_the_best_direction": {"median_speed_km_per_s": 2.0, "median_lifetime_ps": 5.7, "percent_of_heat_capacity_that_carries_half_the_heat": 0.58}, "heat_carriers_along_the_worst_direction": {"median_speed_km_per_s": 1.6, "median_lifetime_ps": 7.4, "percent_of_heat_capacity_that_carries_half_the_heat": 0.31}, "frequency_below_which_heat_is_carried_cm-1": {"50%": 44, "90%": 114}, "percent_of_heat_by_frequency_cm-1": {"0 to 20": 14, "20 to 40": 32, "40 to 60": 22, "60 to 80": 11, "80 to 100": 8, "100 to 120": 5, "120 to 140": 4, "140 to 160": 2, "over 160": 4}, "percent_of_heat_by_branch": {"1": 18, "2": 20, "3": 16, "4": 9, "5": 8, "6": 1, "7 to 54": 27}, "modes_that_carry_the_most_heat": [{"branch": 3, "at": "q = (0, 0, 1/15)", "equivalent_wavevectors": 2, "frequency_cm-1": 26, "speed_km_per_s": 5.0, "lifetime_ps": 33, "percent_of_heat": 4.3}, {"branch": 3, "at": "q = (1/9, 0, 1/15)", "equivalent_wavevectors": 4, "frequency_cm-1": 35, "speed_km_per_s": 4.7, "lifetime_ps": 17, "percent_of_heat": 3.7}, {"branch": 1, "at": "q = (0, 0, 1/15)", "equivalent_wavevectors": 2, "frequency_cm-1": 15, "speed_km_per_s": 3.0, "lifetime_ps": 69, "percent_of_heat": 3.2}, {"branch": 2, "at": "q = (1/9, 0, 0)", "equivalent_wavevectors": 2, "frequency_cm-1": 16, "speed_km_per_s": 2.9, "lifetime_ps": 63, "percent_of_heat": 3.0}, {"branch": 5, "at": "q = (1/9, 1/3, 1/15)", "equivalent_wavevectors": 8, "frequency_cm-1": 49, "speed_km_per_s": 4.3, "lifetime_ps": 7.1, "percent_of_heat": 2.7}, {"branch": 4, "at": "q = (1/9, 1/3, 0)", "equivalent_wavevectors": 4, "frequency_cm-1": 39, "speed_km_per_s": 3.9, "lifetime_ps": 13, "percent_of_heat": 2.3}, {"branch": 2, "at": "q = (0, 1/3, 1/15)", "equivalent_wavevectors": 4, "frequency_cm-1": 24, "speed_km_per_s": 2.6, "lifetime_ps": 26, "percent_of_heat": 2.1}, {"branch": 2, "at": "q = (1/9, 0, 1/15)", "equivalent_wavevectors": 4, "frequency_cm-1": 22, "speed_km_per_s": 2.9, "lifetime_ps": 22, "percent_of_heat": 1.9}], "heat_capacity_weighted_anharmonic_linewidth_percent_of_frequency": 3.6, "cubic_forces_at_classical_thermal_displacements_percent_of_harmonic": 27, "four_phonon_percent_of_heat_carrying_phonons_scattering": 17, "tunnelling_percent_of_conductivity": 12}, "ground_state": {"method": "r²SCAN+rVV10", "program": "dft", "energy_above_hull_meV_per_atom": 0, "magnetic_order": "none"}, "notes_on_the_results": {"notes": ["The conductivity would be 21% higher without four-phonon scattering, and 1% lower in the relaxation-time approximation.", "Our own correction for the longest sound waves, which phono3py's mesh samples poorly, gives 12% of the conductivity.", "Tunnelling isn't calculated again for the mean values without four-phonon scattering, with one isotope of each element and in grains, but is held at 0.17 W/(m K).", "By the fitted force constants, the lowest optical mode at Γ is 40 cm⁻¹, moving the atoms mostly along a, with 53% of its kinetic energy on In, 25% on Sr (22% on Sr1) and 22% on P (13% on P1); and the lowest mode of the waves that double the cell, at q = (0, 1/2, 0), is 24 cm⁻¹, moving the atoms mostly along a, with 41% of its kinetic energy on Sr (26% on Sr2 and 15% on Sr1), 39% on In and 20% on P (10% on P1). Under 40 cm⁻¹ the fit can be off by tens of cm⁻¹, and can hide a weak instability.", "A separate calculation of its harmonic spectrum, by frozen waves, found no imaginary mode at its own wavevectors.", "The remaining notes are on the crystal's structure and ground state.", "Learned potentials relaxed some other structures of this formula and put them higher, and DFT didn't calculate them, so one may still be lower.", "At its size, the gap in r²SCAN+rVV10 is typically 20 to 40% too narrow, by our tests, and can be under half the real one."]}, "run_times": {"this_property": ["Drawing of randomly displaced supercells: 2 s on 4 vCPUs (AMD EPYC).", "r²SCAN+rVV10 single point, 82 runs: from 10 s (54 atoms, 4 k-points) to 81 s (90 atoms, 12 k-points) on 16 vCPUs, summing to 27 min.", "r²SCAN DFPT permittivity and Born charges with their ground state (18 atoms, 48 k-points, 234-point k-mesh for the density and further k-points of its own for the field's response): 2.6 min on 16 vCPUs (AMD EPYC).", "phono3py and FourPhonon, phonon Boltzmann transport with three-phonon scattering and randomly sampled four-phonon processes, after a fit of force constants to given forces (18 atoms, 405 three-phonon q-points): 4.2 min on 16 vCPUs (AMD EPYC).", "Together these used 9.1 vCPU-hours."]}}